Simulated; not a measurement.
{"formula": "TaNb2Te2Se4", "space_group": "P3m1", "property": "Bader charges", "method": {"name": "r²SCAN+rVV10, with Bader's analysis of the density", "program": "our DFT code", "known_error": "In our tests on over 100 crystals, our DFT code's and VASP's mean charges of an element differed by 0.01 e in the median, and by about 0.3 e at most, in perchlorates, where our DFT code's match a calculation with all the electrons."}, "notes": ["A Bader charge is not an oxidation state: in a salt it's usually smaller, and in an alloy it also counts how the atoms share the space.", "Our own script averages the atoms' charges, and gives any maximum of the density on a bond between two like atoms of a non-metal or metalloid to those atoms.", "Electrons between the atoms, as in an electride, count as an atom's unless the density has a maximum there.", "The values leave out spin–orbit coupling.", "The remaining notes are on the crystal's structure and ground state.", "r²SCAN+rVV10 can give a metal moments that are too large, or that the real one lacks, and can choose the wrong order."], "caution": "The crystal's structure or ground state is in some doubt; see the notes after the results.", "structure": {"cell": {"a": 3.537, "c": 20.641}, "sites": [["Ta", "1a", 0, 0, 0], ["Nb", "1a", 0, 0, 0.3591], ["Nb", "1b", "1/3", "2/3", 0.6707], ["Te", "1b", "1/3", "2/3", 0.091], ["Te", "1b", "1/3", "2/3", 0.9092], ["Se", "1a", 0, 0, 0.591], ["Se", "1a", 0, 0, 0.7507], ["Se", "1b", "1/3", "2/3", 0.2791], ["Se", "1b", "1/3", "2/3", 0.4388]], "relaxed_in": "r²SCAN+rVV10", "starting_structure": "a calculated one from the Alexandria database"}, "values": {"mean_charges_e": {"Ta": 1.24, "Nb": 1.55, "Te": -0.59, "Se": -0.79}, "mean_basin_volumes_Å3": {"Ta": 15.6, "Nb": 14.2, "Te": 32.8, "Se": 28.5}}, "ground_state": {"method": "r²SCAN+rVV10", "program": "our DFT code", "energy_above_hull_meV_per_atom": 61, "magnetic_order": "antiferromagnetic", "kind_of_order_is_decided_in_this_method": false}, "notes_on_the_results": {"notes": ["The remaining notes are on the crystal's structure and ground state.", "The magnetic order is undecided, since the lowest states are too close to rank with confidence.", "Spin–orbit coupling takes the ground state's density of states at the Fermi level from 0.43 to 0.55 per eV per atom."]}, "run_times": {"this_property": ["Our DFT code, r²SCAN+rVV10 single point with Bader charges (18 atoms, 225 k-points, spin-polarised): 1.7 min on 16 vCPUs (AMD EPYC)."]}}